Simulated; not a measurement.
{"formula": "ZnS", "space_group": "P6_3mc", "property": "Seebeck coefficient against doping and temperature", "of": {"carriers": "holes"}, "method": {"name": "Boltzmann equation at a constant relaxation time, on r²SCAN's bands with spin–orbit coupling", "program": "The DFT code and BoltzTraP2 26.3.1", "known_error": "In our only tests with gaps over 1 eV in r²SCAN, on three oxides and TiCoSb, whose gaps reach 2.2 eV, it fell short of all 14 measured coefficients, typically by a third. Our checks add no k-points between the lines that a note describes, so a value can occasionally be off by several times what they show, above all where many bands cross near an edge, as in a supercell."}, "notes": ["Each mass is that of one parabolic band with as many holes and the same conductivity or Seebeck coefficient.", "The values without an axis are for grains of all orientations side by side.", "While one sign of carrier conducts, the coefficient depends on how the relaxation time changes with energy, and not on its length. The second set of values has scattering in proportion to the density of states, which in doped crystals missed measurements by more, nearly always falling short, and sometimes had the wrong sign.", "Doping only moves the Fermi level in the static crystal's bands, which is crude at 10²¹ per cm³. Phonon drag and polarons are left out, and whether the crystal can be so doped or so heated isn't calculated.", "The remaining notes are on the crystal's structure and ground state.", "The gap in r²SCAN is typically 20 to 30% too narrow, by our tests."], "caution": "Some of these results are doubtful; see the notes after them.", "values": {"net_doping_per_cm3": [1e+18, 1e+19, 1e+20, 1e+21], "seebeck_coefficient_microvolt_per_K": {"300 K": [564, 369, 190, 61], "600 K": [670, 472, 279, 110], "900 K": [725, 527, 330, 149]}, "seebeck_coefficient_with_scattering_by_density_of_states_microvolt_per_K": {"300 K": [478, 286, 128, 37], "600 K": [598, 402, 215, 73], "900 K": [661, 463, 270, 104]}, "seebeck_coefficient_by_axis_microvolt_per_K": {"a": {"300 K": [559, 364, 186, 62], "600 K": [668, 470, 278, 114], "900 K": [727, 529, 333, 154]}, "c": {"300 K": [577, 381, 200, 59], "600 K": [674, 476, 281, 101], "900 K": [720, 522, 324, 137]}}, "conductivity_over_relaxation_time_1e18_per_ohm_m_s": {"300 K": [0.024, 0.24, 2.4, 24], "600 K": [0.024, 0.24, 2.4, 23], "900 K": [0.023, 0.23, 2.3, 22]}, "conductivity_over_relaxation_time_by_axis_1e18_per_ohm_m_s": {"a": {"300 K": [0.026, 0.26, 2.5, 24], "600 K": [0.025, 0.25, 2.5, 24], "900 K": [0.024, 0.24, 2.4, 23]}, "c": {"300 K": [0.021, 0.21, 2.2, 23], "600 K": [0.022, 0.22, 2.2, 22], "900 K": [0.021, 0.21, 2.1, 20]}}, "fermi_level_below_the_valence_band_top_eV": {"300 K": [-0.09, -0.03, 0.04, 0.2], "600 K": [-0.26, -0.14, -0.01, 0.18], "900 K": [-0.44, -0.26, -0.08, 0.16]}, "conductivity_mass_in_electron_masses": {"300 K": [1.2, 1.2, 1.2, 1.2], "600 K": [1.2, 1.2, 1.2, 1.2], "900 K": [1.2, 1.2, 1.2, 1.3]}, "seebeck_mass_in_electron_masses": {"300 K": [1.7, 1.8, 1.9, 2.1], "600 K": [2.0, 2.0, 2.0, 2.0], "900 K": [2.0, 2.0, 2.0, 2.0]}, "highest_power_factor_over_relaxation_time_1e10_W_per_m_K2_s": {"300 K": 11, "600 K": 29, "900 K": 50}, "doping_at_that_power_factor_per_cm3": {"300 K": 3e+20, "600 K": 7e+20, "900 K": 1e+21}, "seebeck_coefficient_at_that_power_factor_microvolt_per_K": {"300 K": 113, "600 K": 137, "900 K": 149}, "gap_of_these_bands_eV": 2.72}, "structure": {"cell": {"a": 3.809, "c": 12.466}, "sites": [["Zn", "2a", 0, 0, 0], ["Zn", "2b", "1/3", "2/3", 0.2499], ["S", "2a", 0, 0, 0.1871], ["S", "2b", "1/3", "2/3", 0.4375]], "relaxed_in": "r²SCAN", "starting_structure": "a measured one from the Crystallography Open Database"}, "ground_state": {"method": "r²SCAN", "program": "dft", "energy_above_hull_meV_per_atom": 0, "magnetic_order": "none"}, "notes_on_the_results": {"notes": ["The bands have a gap of 2.72 eV, against a gap of 2.74 eV without spin–orbit coupling.", "The sums count the calculated bands' states within 1.2 eV of the band edges, with BoltzTraP2's limit on the Fermi function's argument (fd._FD_XMAX) set to 60. For the second set, our script finds the mean squared velocity at each energy in bins of 0.005 meV, on up to eight randomly shifted k-meshes.", "BoltzTraP2 interpolated the bands from 114 k-points that symmetry leaves distinct, and misses further points near the edges by about 2 meV. The crystal's lattice planes lie up to 12.5 Å apart, so each k-point near a band edge was put on a line of 12 across the zone, at right angles to those planes. As a check, the sums were repeated with lines of half as many, and with a Fourier series that is smoother from one line to the next, each time with other random shifts. That changes the given tables of Seebeck coefficients and conductivities by 3% or less, with a coefficient's size taken as at least 86 μV/K and at most 500.", "The highest power factor is sought among the dopings of 10¹⁷ to 10²¹ per cm³ that give the coefficient the carriers' own sign, and leave the Fermi level within 0.5 eV of the gap. At 900 K it is still rising at one of those limits."]}, "run_times": {"this_property": ["r²SCAN+SOC single point with band energies, 2 runs (8 atoms, 72 k-points): 9 s (bands at 28 k-points) and 10 s (bands at 37 k-points) on 16 vCPUs (AMD EPYC).", "r²SCAN+SOC single point with band energies, 2 runs (8 atoms, 72 k-points): 18 s (bands at 16 k-points) and 97 s (bands at 63 k-points) on 4 vCPUs.", "BoltzTraP2, band interpolation and Boltzmann transport, 3 runs (8 atoms, 28 bands): from 40 s (114 irreducible k-points) to 43 s (90 irreducible k-points) on 4 vCPUs (AMD EPYC), summing to 2.1 min.", "Together these used 21 vCPU-minutes."]}}